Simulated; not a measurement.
{"formula": "Na2Ta4O11", "space_group": "R-3c", "property": "the gap, split-off energies, and Rashba and valley splittings of an insulator", "method": {"name": "a study of the band edges with spin–orbit coupling, starting from the crystal as relaxed in r²SCAN", "program": "dft", "settings": {"functional": "r2SCAN"}, "run_in": "r²SCAN with spin–orbit coupling", "as_run": ["The DFT code calculated the crystal again in r²SCAN with spin–orbit coupling, self-consistently and with no atom moved."], "in_general": "The DFT code finds the band edges self-consistently with spin–orbit coupling, on the ground state's structure. A Rashba or other linear coefficient is half the slope at which the spins' branches part, from where time reversal joins them. In r²SCAN, split-off energies lie typically 5% under the measurements in Carrier and Wei (arXiv:cond-mat/0403409). One giant Rashba splitting matches Sakano's photoemission (arXiv:1205.3005). The gaps are too narrow. The DFT code gives the levels and spins. Our own scripts take their differences and slopes, and take the crystal field out of a split-off energy by Hopfield's model."}, "notes": ["The DFT code calculated the crystal again in r²SCAN with spin–orbit coupling, self-consistently and with no atom moved.", "The crystal has an inversion, which with time reversal keeps every level twofold, so no band's spins are split."], "structure": {"cell": {"a": 6.212, "c": 36.685}, "sites": [["Na", "12c", 0, 0, 0.1655], ["Ta", "6b", 0, 0, 0], ["Ta", "18e", 0.3633, 0, 0.25], ["O", "12c", 0, 0, 0.0939], ["O", "18e", 0.752, 0, 0.25], ["O", "36f", 0.0319, 0.2775, 0.5307]], "relaxed_in": "r²SCAN", "starting_structure": "a measured one from the Crystallography Open Database"}, "values": {"band_gap_with_spin–orbit_coupling_in_r²SCAN_in_eV": 3.87, "split-off_energy_of_the_valence_edge_in_r²SCAN_in_eV": null, "spin_splitting_at_the_valence_edge_in_r²SCAN_in_meV": 0, "linear_coefficient_of_the_valence_edge's_spin_splitting_in_r²SCAN_in_eV_Å": 0, "share_of_Rashba's_pattern_in_the_valence_edge's_spins_in_r²SCAN_in_%": 0, "share_of_the_valence_edge's_spins_on_one_axis_in_r²SCAN_in_%": null, "overall_share_of_the_valence_edge's_spins_on_one_axis_in_r²SCAN_in_%": null, "split-off_energy_of_the_conduction_edge_in_r²SCAN_in_eV": null, "spin_splitting_at_the_conduction_edge_in_r²SCAN_in_meV": 0, "linear_coefficient_of_the_conduction_edge's_spin_splitting_in_r²SCAN_in_eV_Å": 0, "share_of_Rashba's_pattern_in_the_conduction_edge's_spins_in_r²SCAN_in_%": 0, "share_of_the_conduction_edge's_spins_on_one_axis_in_r²SCAN_in_%": null, "overall_share_of_the_conduction_edge's_spins_on_one_axis_in_r²SCAN_in_%": null, "valley_splitting_of_the_valence_edge_in_r²SCAN_in_meV": 0}, "notes_on_the_results": {"notes": ["Band gap with the coupling: 3.87 eV, indirect, from Γ to the zone-boundary point k = (0, 0.5, 1), against 4.01 eV without it. Here k is in the reciprocal axes of the conventional cell.", "Without the coupling, neither edge is a threefold level that lies clear of the other bands, so no split-off energy is given."]}, "run_times": {"this_calculation": ["r²SCAN+SOC single point with band energies (34 atoms, 32 k-points, with a search for the band edges over many further k-points): 17 s on 16 vCPUs (AMD EPYC)."]}}